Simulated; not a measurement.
{"formula": "AgCd2AlS4", "space_group": "I-42m", "property": "self-trapping of a carrier as a small polaron", "of": {"carrier": "electron"}, "method": {"name": "r²SCAN supercell at one k-point, searched from several distortions in PBEsol, with the carrier's self-interaction avoided by taking its energy from an orbital of the distorted, neutral cell and its forces from a run with a twentieth of it", "program": "VASP 6.6.1, with our DFT code for the permittivities", "known_error": "In 34 cases in oxides and halides, of which only three were free holes, it agreed with measurement on whether a carrier traps itself."}, "notes": ["A starting distortion around a single atom was calculated for Cd, and for no other element.", "The remaining notes are on the crystal's structure and ground state.", "r²SCAN puts Cu's and Ag's filled d levels too high, so such a compound's gap is typically 0.6 to 1.1 eV too narrow, and can close."], "values": {"trapping_energy_eV": 0.0}, "structure": {"cell": {"a": 5.818, "c": 10.997}, "sites": [["Ag", "2a", 0, 0, 0], ["Cd", "4d", 0, 0.5, 0.25], ["Al", "2b", 0, 0, 0.5], ["S", "8i", 0.2271, 0.2271, 0.3843]], "relaxed_in": "r²SCAN", "starting_structure": "a calculated one, made by putting other elements into a structure from the Materials Project or the Crystallography Open Database and relaxing it with the learned potential PET-OMat"}, "ground_state": {"method": "r²SCAN", "program": "our DFT code", "energy_above_hull_meV_per_atom": 0, "magnetic_order": "none"}, "notes_on_the_results": {"notes": ["The supercell has 48 atoms, and its images lie 10.7 Å apart. In that cell, at one mean-value k-point, away from Γ, VASP relaxed two starting distortions with PBEsol, in which none bound the electron, and then the likeliest of them with r²SCAN. In r²SCAN, at that k-point, the undistorted cell's lowest empty orbital is 56% on S, 31% on Cd and 8% on Ag, counting only what lies within spheres about the atoms, which would miss much of it if it is s-like.", "No self-trapped electron was found. From the likeliest starting structure it spread too far to count as localised in both functionals, even when the forces that it exerts on the atoms were artificially increased. So the trapping energy is given as 0. A large polaron, wider than the cell, isn't ruled out."]}, "run_times": {"this_property": ["Our DFT code, r²SCAN single point (8 atoms, 75 k-points): 7 s on 4 vCPUs (AMD EPYC).", "Our DFT code, r²SCAN DFPT Γ-point phonons, permittivity and Born charges with their ground state (8 atoms, 75 k-points, further k-points of its own for the field's response): 75 s on 4 vCPUs (Intel Xeon 6975P-C).", "pydefect, finite-size charge corrections: 2 s on 4 vCPUs (AMD EPYC)."]}}